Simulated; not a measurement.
{"formula": "C30H8F10N4", "space_group": "P-1", "property": "spin–orbit splittings at the band edges", "method": {"name": "r²SCAN with spin–orbit coupling", "program": "dft", "known_error": "In our tests on 11 semiconductors with no atom heavier than tellurium, r²SCAN's split-off energies were typically 5% under the measured ones (in Carrier and Wei, arXiv:cond-mat/0403409), while its gaps are usually too narrow, and its spin splittings have had only one test against measurement (Sakano et al., arXiv:1205.3005)."}, "notes": ["The bands, and so the gap, were made self-consistent with spin–orbit coupling, with no atom moved.", "The crystal has an inversion, which with time reversal keeps every level twofold, so no band's spins are split.", "Coordinates of k are in the reciprocal axes of the conventional cell."], "caution": "The crystal's structure or ground state is in some doubt; see the notes after the results.", "values": {"r²SCAN_gap_without_the_coupling_eV": 1.33, "r²SCAN_gap_with_the_coupling_eV": 1.33, "valence_top_at": "near k = (0.04, 0.33, −0.17)", "conduction_bottom_at": "zone-boundary point k = (0, 0.5, 0.5)", "valence_spin_splitting_meV": 0, "valence_spin_splitting_coefficient_α_eV_Å": 0, "conduction_spin_splitting_meV": 0, "conduction_spin_splitting_coefficient_α_eV_Å": 0}, "structure": {"cell": {"a": 5.834, "b": 7.285, "c": 13.109, "alpha": 86.86, "beta": 85.4, "gamma": 73.1}, "sites": [["C", "2i", 0.006, 0.0588, 0.1442], ["C", "2i", 0.0681, 0.9845, 0.043], ["C", "2i", 0.2119, 0.9841, 0.2011], ["C", "2i", 0.2116, 0.6029, 0.6679], ["C", "2i", 0.2081, 0.8141, 0.8154], ["C", "2i", 0.2189, 0.4403, 0.0941], ["C", "2i", 0.2196, 0.7763, 0.7044], ["C", "2i", 0.225, 0.5714, 0.5639], ["C", "2i", 0.2477, 0.7151, 0.4936], ["C", "2i", 0.245, 0.9171, 0.6318], ["C", "2i", 0.2595, 0.8886, 0.5276], ["C", "2i", 0.3685, 0.4028, 0.1727], ["C", "2i", 0.3886, 0.8713, 0.1398], ["C", "2i", 0.4109, 0.7268, 0.8664], ["C", "2i", 0.4562, 0.7545, 0.9705], ["H", "2i", 0.036, 0.5319, 0.0928], ["H", "2i", 0.2277, 0.0148, 0.2792], ["H", "2i", 0.3305, 0.4592, 0.2486], ["H", "2i", 0.4304, 0.2111, 0.847], ["N", "2i", 0.3053, 0.8685, 0.0442], ["N", "2i", 0.3251, 0.3426, 0.0068], ["F", "2i", 0.1914, 0.4603, 0.7327], ["F", "2i", 0.2194, 0.403, 0.531], ["F", "2i", 0.2615, 0.686, 0.3937], ["F", "2i", 0.2587, 0.0849, 0.6625], ["F", "2i", 0.2845, 0.0262, 0.4597]], "relaxed_in": "r²SCAN+rVV10", "starting_structure": "a measured one from the Crystallography Open Database"}, "ground_state": {"method": "r²SCAN+rVV10", "program": "dft", "energy_above_hull_meV_per_atom": 362, "magnetic_order": "none"}, "notes_on_the_results": {"notes": ["Without the coupling, neither edge is a threefold level that lies clear of the other bands, so no split-off energy is given.", "The remaining notes are on the crystal's structure and ground state.", "In our tests on crystals of molecules, so narrow a gap in r²SCAN+rVV10 was typically 25 to 40% narrower than HSE06's, which may itself be too narrow."]}, "run_times": {"this_property": ["r²SCAN single point, 2 runs (52 atoms): 15 s (24 k-points) and 36 s (80 k-points) on 16 vCPUs (Intel Xeon).", "r²SCAN single point with band energies, 3 runs (52 atoms, 24 k-points): from 29 s (bands at 81 k-points) to 45 s (bands at 45 k-points) on 16 vCPUs (Intel Xeon), summing to 1.8 min.", "r²SCAN+SOC single point with band energies (52 atoms, 24 k-points, with a search for the band edges over many further k-points): 56 s on 16 vCPUs (Intel Xeon).", "Together these used 57 vCPU-minutes."]}}